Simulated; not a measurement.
{"material": "amorphous Ga₀.₉Nb₀.₁O₁.₆ on GaN", "family": "amorphous insulators on GaN and silicon carbide", "design": {"channel": "GaN", "host": "Ga", "guest": "Nb", "share": 0.1, "nitrogen": 0}, "what": "one periodic stack of amorphous Ga₀.₉Nb₀.₁O₁.₆ and GaN(0001), with two interfaces", "formula": "Ga163Nb5H18N120O86", "method": "Quenched from the melt with the learned potential PET-MAD, and partly relaxed in r²SCAN with the channel's inner planes held. The barriers use this stack's line-up, HSE06 edges for the channel, and dielectric-dependent PBE0 edges for the vibrating glass. The channel is two mirrored halves, whose backs are capped with hydrogen and face each other across a gap.", "check_against_measurements": {"summary": "Barriers for holes were compared with 18 photoemission values from three groups, mostly of simple oxides on GaN. A change of insulator within one group's values was 0.63 eV off, against 1.03 eV for predicting no change, but among the metal oxides alone it was hardly better than predicting no change. Barriers for electrons failed the same check (1.6 eV off, no better than no change), and oxynitrides, the interface's own dipole and the other properties are unchecked.", "properties": {"barrier for holes": {"bar": "missed, with an error in a change of 0.63 eV, where 0.5 was allowed and predicting no change gives 1.03", "least_change_taken_as_resolved": "0.65 eV"}}, "failed": {"barrier for electrons": "an error in a change of 1.63 eV, against a bar of 0.50 and 1.60 for predicting no change"}}, "known_limit": "Against 12 measured cases on GaN and SiC, ten of this method's conduction edges were within about 0.8 eV, as often high as low. MgO's was about 3 eV too low, and that of an oxide of Al and Ti 1.5 eV too high. So a change in the barrier for electrons between insulators was no better than predicting none.", "caveats": ["By our own rule, a cell is partly crystallised if its cations' strongest Bragg peak is over half a perfect crystal's. Glassy ones have 0.15 to 0.4 of it, and some lie between.", "The hybrid's gaps of these glasses can miss those of real films by about 2 eV either way. Silica's is 9.9 eV against a measured 8.9 (Afanas'ev and Stesmans, 2000), and MgO's barriers on GaN are 2.3 eV for holes and 0.1 for electrons, against a measured 1.2 and 2.8 (Supardan and colleagues, 2019)."], "against_photoemission": "This very pair wasn't compared. In the check's Ga₂O₃ on GaN, the insulator's conduction edge over the channel's valence edge is 0.38 eV below one group's measured value, and the barrier for holes is within 0.1 eV of one group's measured value. This design may miss by another amount.", "quench_ps": 14.4, "partly_crystallised": false, "strongest_bragg_peak_of_the_cations": 0.227, "barriers_ev": {"electrons": 0.662, "holes": 1.319}, "r2scan_gap_at_one_k_point_ev": 2.302, "largest_force_left_ev_angstrom": 0.052, "structure_from_learned_potential": {"lattice_angstrom": [[9.567, 5.524, 0.0], [-9.567, 5.524, 0.0], [0.0, 0.0, 47.24]], "sites_fractional": [["Ga", 0.0055, 0.4981, 0.5914], ["Ga", 0.1667, 0.8297, 0.5936], ["Ga", 0.9976, 0.9951, 0.5918], ["Ga", 0.1707, 0.3335, 0.5943], ["Ga", 0.3345, 0.6669, 0.5934], ["Ga", 0.3404, 0.169, 0.5948], ["Ga", 0.5011, 0.5009, 0.5926], ["Ga", 0.6631, 0.8335, 0.5946], ["Ga", 0.5014, 0.9996, 0.5954], ["Ga", 0.6706, 0.3357, 0.5947], ["Ga", 0.837, 0.6685, 0.5951], ["Ga", 0.8383, 0.1671, 0.5926], ["N", 0.1701, 0.6674, 0.5793], ["N", 0.3348, 0.9992, 0.5813], ["N", 0.1697, 0.1647, 0.5816], ["N", 0.3336, 0.5003, 0.5797], ["N", 0.499, 0.8345, 0.5802], ["N", 0.5055, 0.336, 0.5802], ["N", 0.6699, 0.6693, 0.5813], ["N", 0.8313, 0.9975, 0.5796], ["N", 0.6683, 0.1672, 0.5816], ["N", 0.8362, 0.5003, 0.5809], ["N", 0.0019, 0.8307, 0.5795], ["N", 0.0041, 0.3303, 0.579], ["Ga", 0.1676, 0.6672, 0.5385], ["Ga", 0.3335, 0.9997, 0.5396], ["Ga", 0.1675, 0.1668, 0.5394], ["Ga", 0.333, 0.5001, 0.5388], ["Ga", 0.4999, 0.8337, 0.5391], ["Ga", 0.5009, 0.3336, 0.539], ["Ga", 0.6677, 0.6678, 0.5395], ["Ga", 0.8325, 0.9994, 0.5387], ["Ga", 0.6666, 0.1666, 0.5395], ["Ga", 0.8332, 0.5002, 0.5393], ["Ga", 0.0002, 0.8324, 0.5387], ["Ga", 0.0008, 0.3326, 0.5384], ["N", 0.0, 0.5, 0.5254], ["N", 0.1667, 0.8333, 0.5254], ["N", 0.0, 0.0, 0.5254], ["N", 0.1667, 0.3333, 0.5254], ["N", 0.3333, 0.6667, 0.5254], ["N", 0.3333, 0.1667, 0.5254], ["N", 0.5, 0.5, 0.5254], ["N", 0.6667, 0.8333, 0.5254], ["N", 0.5, 0.0, 0.5254], ["N", 0.6667, 0.3333, 0.5254], ["N", 0.8333, 0.6667, 0.5254], ["N", 0.8333, 0.1667, 0.5254], ["Ga", 0.0, 0.5, 0.484], ["Ga", 0.1667, 0.8333, 0.484], ["Ga", 0.0, 0.0, 0.484], ["Ga", 0.1667, 0.3333, 0.484], ["Ga", 0.3333, 0.6667, 0.484], ["Ga", 0.3333, 0.1667, 0.484], ["Ga", 0.5, 0.5, 0.484], ["Ga", 0.6667, 0.8333, 0.484], ["Ga", 0.5, 0.0, 0.484], ["Ga", 0.6667, 0.3333, 0.484], ["Ga", 0.8333, 0.6667, 0.484], ["Ga", 0.8333, 0.1667, 0.484], ["N", 0.1667, 0.6667, 0.4704], ["N", 0.3333, 1.0, 0.4704], ["N", 0.1667, 0.1667, 0.4704], ["N", 0.3333, 0.5, 0.4704], ["N", 0.5, 0.8333, 0.4704], ["N", 0.5, 0.3333, 0.4704], ["N", 0.6667, 0.6667, 0.4704], ["N", 0.8333, 1.0, 0.4704], ["N", 0.6667, 0.1667, 0.4704], ["N", 0.8333, 0.5, 0.4704], ["N", 0.0, 0.8333, 0.4704], ["N", 1.0, 0.3333, 0.4704], ["Ga", 0.1667, 0.6667, 0.429], ["Ga", 0.3333, 1.0, 0.429], ["Ga", 0.1667, 0.1667, 0.429], ["Ga", 0.3333, 0.5, 0.429], ["Ga", 0.5, 0.8333, 0.429], ["Ga", 0.5, 0.3333, 0.429], ["Ga", 0.6667, 0.6667, 0.429], ["Ga", 0.8333, 1.0, 0.429], ["Ga", 0.6667, 0.1667, 0.429], ["Ga", 0.8333, 0.5, 0.429], ["Ga", 0.0, 0.8333, 0.429], ["Ga", 1.0, 0.3333, 0.429], ["N", 0.0, 0.5, 0.4155], ["N", 0.1667, 0.8333, 0.4155], ["N", 0.0, 0.0, 0.4155], ["N", 0.1667, 0.3333, 0.4155], ["N", 0.3333, 0.6667, 0.4155], ["N", 0.3333, 0.1667, 0.4155], ["N", 0.5, 0.5, 0.4155], ["N", 0.6667, 0.8333, 0.4155], ["N", 0.5, 0.0, 0.4155], ["N", 0.6667, 0.3333, 0.4155], ["N", 0.8333, 0.6667, 0.4155], ["N", 0.8333, 0.1667, 0.4155], ["Ga", 0.0, 0.5, 0.374], ["Ga", 0.1667, 0.8333, 0.374], ["Ga", 0.0, 0.0, 0.374], ["Ga", 0.1667, 0.3333, 0.374], ["Ga", 0.3333, 0.6667, 0.374], ["Ga", 0.3333, 0.1667, 0.374], ["Ga", 0.5, 0.5, 0.374], ["Ga", 0.6667, 0.8333, 0.374], ["Ga", 0.5, 0.0, 0.374], ["Ga", 0.6667, 0.3333, 0.374], ["Ga", 0.8333, 0.6667, 0.374], ["Ga", 0.8333, 0.1667, 0.374], ["N", 0.1667, 0.6667, 0.3605], ["N", 0.3333, 1.0, 0.3605], ["N", 0.1667, 0.1667, 0.3605], ["N", 0.3333, 0.5, 0.3605], ["N", 0.5, 0.8333, 0.3605], ["N", 0.5, 0.3333, 0.3605], ["N", 0.6667, 0.6667, 0.3605], ["N", 0.8333, 1.0, 0.3605], ["N", 0.6667, 0.1667, 0.3605], ["N", 0.8333, 0.5, 0.3605], ["N", 0.0, 0.8333, 0.3605], ["N", 1.0, 0.3333, 0.3605], ["H", 0.3333, 1.0, 0.3389], ["H", 0.1667, 0.1667, 0.3389], ["H", 0.3333, 0.5, 0.3389], ["H", 0.5, 0.8333, 0.3389], ["H", 0.6667, 0.6667, 0.3389], ["H", 0.6667, 0.1667, 0.3389], ["H", 0.8333, 0.5, 0.3389], ["H", 0.0, 0.8333, 0.3389], ["H", 1.0, 0.3333, 0.3389], ["Ga", 0.9965, 0.4923, 0.999], ["Ga", 0.168, 0.8345, 0.0006], ["Ga", 0.9985, 0.9933, 0.0032], ["Ga", 0.1624, 0.3264, 0.9995], ["Ga", 0.3308, 0.6649, 0.997], ["Ga", 0.3335, 0.1659, 0.0032], ["Ga", 0.496, 0.4981, 0.0013], ["Ga", 0.6634, 0.8252, 0.9989], ["Ga", 0.4966, 0.9956, 0.9987], ["Ga", 0.6671, 0.3329, 0.0008], ["Ga", 0.8357, 0.6641, 0.9982], ["Ga", 0.8289, 0.1605, 0.0015], ["N", 0.1638, 0.6627, 0.012], ["N", 0.3344, 0.999, 0.0148], ["N", 0.1644, 0.1633, 0.0145], ["N", 0.3242, 0.4964, 0.0132], ["N", 0.4981, 0.8294, 0.0122], ["N", 0.4996, 0.3344, 0.0147], ["N", 0.6691, 0.663, 0.0132], ["N", 0.8297, 0.9929, 0.014], ["N", 0.6627, 0.1615, 0.0136], ["N", 0.8348, 0.499, 0.0132], ["N", 0.9989, 0.8273, 0.0143], ["N", 0.9976, 0.3276, 0.0136], ["Ga", 0.1666, 0.6657, 0.054], ["Ga", 0.334, 0.9996, 0.0554], ["Ga", 0.1666, 0.167, 0.0556], ["Ga", 0.3316, 0.5, 0.0545], ["Ga", 0.4995, 0.8326, 0.054], ["Ga", 0.5006, 0.3342, 0.0555], ["Ga", 0.6679, 0.6668, 0.0545], ["Ga", 0.8321, 0.9987, 0.0552], ["Ga", 0.6656, 0.1655, 0.0548], ["Ga", 0.8339, 0.5004, 0.0545], ["Ga", 0.9997, 0.8315, 0.0553], ["Ga", 0.0002, 0.3331, 0.0548], ["N", 0.0, 0.5, 0.0685], ["N", 0.1667, 0.8333, 0.0685], ["N", 0.0, 0.0, 0.0685], ["N", 0.1667, 0.3333, 0.0685], ["N", 0.3333, 0.6667, 0.0685], ["N", 0.3333, 0.1667, 0.0685], ["N", 0.5, 0.5, 0.0685], ["N", 0.6667, 0.8333, 0.0685], ["N", 0.5, 0.0, 0.0685], ["N", 0.6667, 0.3333, 0.0685], ["N", 0.8333, 0.6667, 0.0685], ["N", 0.8333, 0.1667, 0.0685], ["Ga", 0.0, 0.5, 0.11], ["Ga", 0.1667, 0.8333, 0.11], ["Ga", 0.0, 0.0, 0.11], ["Ga", 0.1667, 0.3333, 0.11], ["Ga", 0.3333, 0.6667, 0.11], ["Ga", 0.3333, 0.1667, 0.11], ["Ga", 0.5, 0.5, 0.11], ["Ga", 0.6667, 0.8333, 0.11], ["Ga", 0.5, 0.0, 0.11], ["Ga", 0.6667, 0.3333, 0.11], ["Ga", 0.8333, 0.6667, 0.11], ["Ga", 0.8333, 0.1667, 0.11], ["N", 0.1667, 0.6667, 0.1235], ["N", 0.3333, 1.0, 0.1235], ["N", 0.1667, 0.1667, 0.1235], ["N", 0.3333, 0.5, 0.1235], ["N", 0.5, 0.8333, 0.1235], ["N", 0.5, 0.3333, 0.1235], ["N", 0.6667, 0.6667, 0.1235], ["N", 0.8333, 1.0, 0.1235], ["N", 0.6667, 0.1667, 0.1235], ["N", 0.8333, 0.5, 0.1235], ["N", 0.0, 0.8333, 0.1235], ["N", 1.0, 0.3333, 0.1235], ["Ga", 0.1667, 0.6667, 0.1649], ["Ga", 0.3333, 1.0, 0.1649], ["Ga", 0.1667, 0.1667, 0.1649], ["Ga", 0.3333, 0.5, 0.1649], ["Ga", 0.5, 0.8333, 0.1649], ["Ga", 0.5, 0.3333, 0.1649], ["Ga", 0.6667, 0.6667, 0.1649], ["Ga", 0.8333, 1.0, 0.1649], ["Ga", 0.6667, 0.1667, 0.1649], ["Ga", 0.8333, 0.5, 0.1649], ["Ga", 0.0, 0.8333, 0.1649], ["Ga", 1.0, 0.3333, 0.1649], ["N", 0.0, 0.5, 0.1785], ["N", 0.1667, 0.8333, 0.1785], ["N", 0.0, 0.0, 0.1785], ["N", 0.1667, 0.3333, 0.1785], ["N", 0.3333, 0.6667, 0.1785], ["N", 0.3333, 0.1667, 0.1785], ["N", 0.5, 0.5, 0.1785], ["N", 0.6667, 0.8333, 0.1785], ["N", 0.5, 0.0, 0.1785], ["N", 0.6667, 0.3333, 0.1785], ["N", 0.8333, 0.6667, 0.1785], ["N", 0.8333, 0.1667, 0.1785], ["Ga", 0.0, 0.5, 0.2199], ["Ga", 0.1667, 0.8333, 0.2199], ["Ga", 0.0, 0.0, 0.2199], ["Ga", 0.1667, 0.3333, 0.2199], ["Ga", 0.3333, 0.6667, 0.2199], ["Ga", 0.3333, 0.1667, 0.2199], ["Ga", 0.5, 0.5, 0.2199], ["Ga", 0.6667, 0.8333, 0.2199], ["Ga", 0.5, 0.0, 0.2199], ["Ga", 0.6667, 0.3333, 0.2199], ["Ga", 0.8333, 0.6667, 0.2199], ["Ga", 0.8333, 0.1667, 0.2199], ["N", 0.1667, 0.6667, 0.2335], ["N", 0.3333, 1.0, 0.2335], ["N", 0.1667, 0.1667, 0.2335], ["N", 0.3333, 0.5, 0.2335], ["N", 0.5, 0.8333, 0.2335], ["N", 0.5, 0.3333, 0.2335], ["N", 0.6667, 0.6667, 0.2335], ["N", 0.8333, 1.0, 0.2335], ["N", 0.6667, 0.1667, 0.2335], ["N", 0.8333, 0.5, 0.2335], ["N", 0.0, 0.8333, 0.2335], ["N", 1.0, 0.3333, 0.2335], ["H", 0.3333, 1.0, 0.2551], ["H", 0.1667, 0.1667, 0.2551], ["H", 0.3333, 0.5, 0.2551], ["H", 0.5, 0.8333, 0.2551], ["H", 0.6667, 0.6667, 0.2551], ["H", 0.6667, 0.1667, 0.2551], ["H", 0.8333, 0.5, 0.2551], ["H", 0.0, 0.8333, 0.2551], ["H", 1.0, 0.3333, 0.2551], ["O", 0.7108, 0.9581, 0.8739], ["Ga", 0.9331, 0.6264, 0.7059], ["O", 0.3417, 0.6984, 0.9576], ["O", 0.3696, 0.9231, 0.9009], ["O", 0.3648, 0.6983, 0.732], ["O", 0.0036, 0.9849, 0.9633], ["Ga", 0.73, 0.1176, 0.8541], ["Ga", 0.8349, 0.9775, 0.9476], ["Ga", 0.251, 0.7595, 0.7157], ["O", 0.0163, 0.3982, 0.9103], ["Ga", 0.4796, 0.8434, 0.6567], ["Ga", 0.3368, 0.0694, 0.8972], ["Ga", 0.6762, 0.3344, 0.8949], ["O", 0.0387, 0.4864, 0.6288], ["O", 0.6251, 0.7871, 0.7456], ["Ga", 0.0183, 0.3311, 0.6497], ["Ga", 0.5331, 0.1741, 0.7147], ["Ga", 0.3108, 0.8332, 0.9383], ["O", 0.3389, 0.9006, 0.7931], ["Ga", 0.2805, 0.984, 0.7653], ["Ga", 0.1324, 0.114, 0.8562], ["Ga", 0.0173, 0.8453, 0.651], ["Ga", 0.0651, 0.4398, 0.7069], ["O", 0.7464, 0.3112, 0.7643], ["O", 0.0032, 0.7973, 0.6889], ["O", 0.5759, 0.9297, 0.6918], ["Ga", 0.432, 0.3679, 0.861], ["O", 0.475, 0.5054, 0.6309], ["O", 0.2917, 0.4752, 0.9161], ["O", 0.1032, 0.7153, 0.9203], ["O", 0.8735, 0.6774, 0.959], ["O", 0.0888, 0.905, 0.7776], ["O", 0.8392, 0.2053, 0.8229], ["O", 0.159, 0.5297, 0.8547], ["Nb", 0.1647, 0.4242, 0.8833], ["O", 0.1384, 0.7973, 0.6323], ["O", 0.605, 0.2226, 0.8103], ["Ga", 0.921, 0.8175, 0.7562], ["O", 0.7424, 0.5192, 0.6914], ["Ga", 0.0342, 0.0235, 0.7947], ["O", 0.0543, 0.1732, 0.7736], ["O", 0.5347, 0.3324, 0.7327], ["O", 0.9315, 0.0916, 0.9177], ["O", 0.9724, 0.5532, 0.6725], ["Ga", 0.3192, 0.5602, 0.8308], ["Ga", 0.1406, 0.3701, 0.7746], ["O", 0.4721, 0.5353, 0.9652], ["Ga", 0.5349, 0.7702, 0.7112], ["Ga", 0.9786, 0.2792, 0.9418], ["O", 0.6713, 0.2001, 0.6892], ["Nb", 0.4705, 0.8747, 0.811], ["O", 0.8228, 0.4811, 0.8184], ["Ga", 0.5508, 0.1716, 0.6547], ["O", 0.5041, 0.5488, 0.7259], ["O", 0.0954, 0.2457, 0.8716], ["Nb", 0.4558, 0.6193, 0.932], ["O", 0.5904, 0.5874, 0.9138], ["O", 0.229, 0.3942, 0.8107], ["O", 0.4841, 0.0677, 0.7468], ["O", 0.1348, 0.2805, 0.9594], ["O", 0.8497, 0.0074, 0.6833], ["Ga", 0.3622, 0.3455, 0.7274], ["Ga", 0.1674, 0.138, 0.9467], ["O", 0.6113, 0.4037, 0.8664], ["O", 0.3148, 0.1771, 0.8694], ["O", 0.7545, 0.2434, 0.8805], ["O", 0.11, 0.3501, 0.7338], ["O", 0.337, 0.4157, 0.7638], ["Ga", 0.7606, 0.6328, 0.9263], ["O", 0.8325, 0.1391, 0.9626], ["O", 0.1739, 0.0264, 0.9178], ["O", 0.9476, 0.9402, 0.6291], ["Ga", 0.3208, 0.2928, 0.7986], ["Ga", 0.656, 0.5233, 0.724], ["O", 0.8774, 0.8207, 0.9148], ["O", 0.5352, 0.9974, 0.8458], ["O", 0.8469, 0.6626, 0.6344], ["Ga", 0.868, 0.9542, 0.8884], ["O", 0.9709, 0.9539, 0.7291], ["Ga", 0.7703, 0.1049, 0.6976], ["O", 0.1867, 0.8683, 0.9623], ["Ga", 0.8263, 0.9888, 0.6465], ["Ga", 0.7418, 0.9569, 0.7627], ["O", 0.1867, 0.5015, 0.675], ["Ga", 0.1211, 0.9741, 0.7071], ["Ga", 0.0247, 0.1464, 0.734], ["O", 0.1836, 0.3411, 0.634], ["O", 0.2194, 0.9013, 0.7289], ["Ga", 0.4435, 0.624, 0.759], ["O", 0.2942, 0.7849, 0.6777], ["O", 0.3506, 0.3624, 0.6826], ["O", 0.4859, 0.6708, 0.677], ["O", 0.3915, 0.1922, 0.6322], ["O", 0.827, 0.099, 0.7363], ["O", 0.4228, 0.1458, 0.6837], ["O", 0.805, 0.4976, 0.9135], ["Ga", 0.4991, 0.8685, 0.8771], ["O", 0.138, 0.0333, 0.6696], ["O", 0.3375, 0.1853, 0.9639], ["Ga", 0.9783, 0.5339, 0.9277], ["O", 0.4806, 0.7699, 0.909], ["O", 0.9732, 0.9545, 0.8594], ["O", 0.4173, 0.6784, 0.7952], ["O", 0.678, 0.8254, 0.9597], ["O", 0.6323, 0.9675, 0.7907], ["O", 0.649, 0.8634, 0.633], ["Ga", 0.6384, 0.3815, 0.8284], ["Ga", 0.8032, 0.5036, 0.655], ["O", 0.0265, 0.4379, 0.7849], ["O", 0.9854, 0.4457, 0.9608], ["Nb", 0.8462, 0.3457, 0.7987], ["O", 0.3649, 0.1766, 0.7768], ["O", 0.8341, 0.6425, 0.7401], ["O", 0.4184, 0.7446, 0.845], ["O", 0.0734, 0.5989, 0.7229], ["O", 0.3582, 0.4786, 0.8638], ["O", 0.8497, 0.8955, 0.7829], ["O", 0.5016, 0.2169, 0.9124], ["O", 0.4779, 0.3932, 0.8214], ["O", 0.3382, 0.6773, 0.6331], ["O", 0.9438, 0.2848, 0.686], ["Nb", 0.3577, 0.506, 0.6585], ["Ga", 0.1545, 0.6498, 0.653], ["O", 0.6533, 0.3275, 0.963], ["Ga", 0.3018, 0.1903, 0.6649], ["O", 0.8762, 0.168, 0.6311], ["Ga", 0.5542, 0.2147, 0.7728], ["Ga", 0.4981, 0.1798, 0.9503], ["O", 0.5076, 0.0066, 0.6355], ["O", 0.4701, 0.0032, 0.9594], ["Ga", 0.0406, 0.8378, 0.9364], ["O", 0.6862, 0.3386, 0.6354], ["O", 0.2081, 0.169, 0.7227], ["O", 0.1772, 0.1289, 0.8187]]}, "structure_after_r2scan": {"lattice_angstrom": [[9.567, 5.524, 0.0], [-9.567, 5.524, 0.0], [0.0, 0.0, 47.24]], "sites_fractional": [["Ga", 0.0028, 0.4977, 0.5914], ["Ga", 0.1649, 0.8297, 0.5937], ["Ga", 0.9956, 0.9947, 0.592], ["Ga", 0.1681, 0.3334, 0.5938], ["Ga", 0.3318, 0.6663, 0.5931], ["Ga", 0.3389, 0.1686, 0.5947], ["Ga", 0.4991, 0.5004, 0.5922], ["Ga", 0.6621, 0.8336, 0.595], ["Ga", 0.5, 0.9986, 0.596], ["Ga", 0.6691, 0.3354, 0.5951], ["Ga", 0.835, 0.6676, 0.5953], ["Ga", 0.8365, 0.1669, 0.5926], ["N", 0.1674, 0.667, 0.5792], ["N", 0.334, 0.9988, 0.5815], ["N", 0.1681, 0.1645, 0.5817], ["N", 0.3317, 0.5, 0.5794], ["N", 0.4979, 0.8342, 0.5804], ["N", 0.5044, 0.3356, 0.5802], ["N", 0.6684, 0.6693, 0.5814], ["N", 0.8299, 0.9974, 0.5796], ["N", 0.6663, 0.1667, 0.5818], ["N", 0.8338, 0.4998, 0.5808], ["N", 0.9999, 0.8304, 0.5796], ["N", 0.0021, 0.3305, 0.5788], ["Ga", 0.1673, 0.6673, 0.5385], ["Ga", 0.3336, 0.9996, 0.5397], ["Ga", 0.1673, 0.1667, 0.5395], ["Ga", 0.3327, 0.5002, 0.5386], ["Ga", 0.4999, 0.8339, 0.5393], ["Ga", 0.501, 0.3336, 0.539], ["Ga", 0.6676, 0.6679, 0.5396], ["Ga", 0.8323, 0.9993, 0.5387], ["Ga", 0.6661, 0.1665, 0.5397], ["Ga", 0.8328, 0.5001, 0.5393], ["Ga", 0.9999, 0.8323, 0.5388], ["Ga", 0.0006, 0.3327, 0.5383], ["N", 0.0, 0.5, 0.5254], ["N", 0.1667, 0.8333, 0.5254], ["N", 0.0, 0.0, 0.5254], ["N", 0.1667, 0.3333, 0.5254], ["N", 0.3333, 0.6667, 0.5254], ["N", 0.3333, 0.1667, 0.5254], ["N", 0.5, 0.5, 0.5254], ["N", 0.6667, 0.8333, 0.5254], ["N", 0.5, 0.0, 0.5254], ["N", 0.6667, 0.3333, 0.5254], ["N", 0.8333, 0.6667, 0.5254], ["N", 0.8333, 0.1667, 0.5254], ["Ga", 0.0, 0.5, 0.484], ["Ga", 0.1667, 0.8333, 0.484], ["Ga", 0.0, 0.0, 0.484], ["Ga", 0.1667, 0.3333, 0.484], ["Ga", 0.3333, 0.6667, 0.484], ["Ga", 0.3333, 0.1667, 0.484], ["Ga", 0.5, 0.5, 0.484], ["Ga", 0.6667, 0.8333, 0.484], ["Ga", 0.5, 0.0, 0.484], ["Ga", 0.6667, 0.3333, 0.484], ["Ga", 0.8333, 0.6667, 0.484], ["Ga", 0.8333, 0.1667, 0.484], ["N", 0.1667, 0.6667, 0.4704], ["N", 0.3333, 1.0, 0.4704], ["N", 0.1667, 0.1667, 0.4704], ["N", 0.3333, 0.5, 0.4704], ["N", 0.5, 0.8333, 0.4704], ["N", 0.5, 0.3333, 0.4704], ["N", 0.6667, 0.6667, 0.4704], ["N", 0.8333, 1.0, 0.4704], ["N", 0.6667, 0.1667, 0.4704], ["N", 0.8333, 0.5, 0.4704], ["N", 0.0, 0.8333, 0.4704], ["N", 1.0, 0.3333, 0.4704], ["Ga", 0.1667, 0.6667, 0.429], ["Ga", 0.3333, 1.0, 0.429], ["Ga", 0.1667, 0.1667, 0.429], ["Ga", 0.3333, 0.5, 0.429], ["Ga", 0.5, 0.8333, 0.429], ["Ga", 0.5, 0.3333, 0.429], ["Ga", 0.6667, 0.6667, 0.429], ["Ga", 0.8333, 1.0, 0.429], ["Ga", 0.6667, 0.1667, 0.429], ["Ga", 0.8333, 0.5, 0.429], ["Ga", 0.0, 0.8333, 0.429], ["Ga", 1.0, 0.3333, 0.429], ["N", 0.0, 0.5, 0.4155], ["N", 0.1667, 0.8333, 0.4155], ["N", 0.0, 0.0, 0.4155], ["N", 0.1667, 0.3333, 0.4155], ["N", 0.3333, 0.6667, 0.4155], ["N", 0.3333, 0.1667, 0.4155], ["N", 0.5, 0.5, 0.4155], ["N", 0.6667, 0.8333, 0.4155], ["N", 0.5, 0.0, 0.4155], ["N", 0.6667, 0.3333, 0.4155], ["N", 0.8333, 0.6667, 0.4155], ["N", 0.8333, 0.1667, 0.4155], ["Ga", 0.0, 0.5, 0.374], ["Ga", 0.1667, 0.8333, 0.374], ["Ga", 0.0, 0.0, 0.374], ["Ga", 0.1667, 0.3333, 0.374], ["Ga", 0.3333, 0.6667, 0.374], ["Ga", 0.3333, 0.1667, 0.374], ["Ga", 0.5, 0.5, 0.374], ["Ga", 0.6667, 0.8333, 0.374], ["Ga", 0.5, 0.0, 0.374], ["Ga", 0.6667, 0.3333, 0.374], ["Ga", 0.8333, 0.6667, 0.374], ["Ga", 0.8333, 0.1667, 0.374], ["N", 0.1667, 0.6667, 0.3605], ["N", 0.3333, 1.0, 0.3605], ["N", 0.1667, 0.1667, 0.3605], ["N", 0.3333, 0.5, 0.3605], ["N", 0.5, 0.8333, 0.3605], ["N", 0.5, 0.3333, 0.3605], ["N", 0.6667, 0.6667, 0.3605], ["N", 0.8333, 1.0, 0.3605], ["N", 0.6667, 0.1667, 0.3605], ["N", 0.8333, 0.5, 0.3605], ["N", 0.0, 0.8333, 0.3605], ["N", 1.0, 0.3333, 0.3605], ["H", 0.3333, 1.0, 0.3389], ["H", 0.1667, 0.1667, 0.3389], ["H", 0.3333, 0.5, 0.3389], ["H", 0.5, 0.8333, 0.3389], ["H", 0.6667, 0.6667, 0.3389], ["H", 0.6667, 0.1667, 0.3389], ["H", 0.8333, 0.5, 0.3389], ["H", 0.0, 0.8333, 0.3389], ["H", 1.0, 0.3333, 0.3389], ["Ga", 0.9969, 0.4965, 0.9989], ["Ga", 0.1714, 0.8373, 0.999], ["Ga", 0.0003, 0.9973, 0.0031], ["Ga", 0.1632, 0.3315, 0.9994], ["Ga", 0.3325, 0.6697, 0.9988], ["Ga", 0.334, 0.1699, 0.0032], ["Ga", 0.497, 0.502, 0.0007], ["Ga", 0.665, 0.831, 0.999], ["Ga", 0.5007, 0.0024, 0.9994], ["Ga", 0.669, 0.3377, 0.001], ["Ga", 0.8368, 0.6694, 0.998], ["Ga", 0.8309, 0.1641, 0.0015], ["N", 0.1643, 0.6662, 0.0123], ["N", 0.3354, 0.0022, 0.0143], ["N", 0.1655, 0.1681, 0.0144], ["N", 0.3269, 0.5001, 0.0133], ["N", 0.5007, 0.8355, 0.0129], ["N", 0.5005, 0.3383, 0.0146], ["N", 0.669, 0.6667, 0.0129], ["N", 0.8319, 0.9965, 0.0142], ["N", 0.6659, 0.1669, 0.0139], ["N", 0.8361, 0.5042, 0.0132], ["N", 0.0031, 0.8318, 0.0137], ["N", 0.999, 0.3323, 0.0136], ["Ga", 0.1663, 0.6664, 0.0541], ["Ga", 0.3336, 0.9995, 0.0552], ["Ga", 0.1665, 0.1676, 0.0556], ["Ga", 0.332, 0.5001, 0.0546], ["Ga", 0.5003, 0.8339, 0.0544], ["Ga", 0.5007, 0.3348, 0.0554], ["Ga", 0.6678, 0.667, 0.0544], ["Ga", 0.8323, 0.9991, 0.0552], ["Ga", 0.666, 0.1663, 0.055], ["Ga", 0.8342, 0.5013, 0.0545], ["Ga", 0.0004, 0.8319, 0.0549], ["Ga", 0.0003, 0.3337, 0.0548], ["N", 0.0, 0.5, 0.0685], ["N", 0.1667, 0.8333, 0.0685], ["N", 0.0, 0.0, 0.0685], ["N", 0.1667, 0.3333, 0.0685], ["N", 0.3333, 0.6667, 0.0685], ["N", 0.3333, 0.1667, 0.0685], ["N", 0.5, 0.5, 0.0685], ["N", 0.6667, 0.8333, 0.0685], ["N", 0.5, 0.0, 0.0685], ["N", 0.6667, 0.3333, 0.0685], ["N", 0.8333, 0.6667, 0.0685], ["N", 0.8333, 0.1667, 0.0685], ["Ga", 0.0, 0.5, 0.11], ["Ga", 0.1667, 0.8333, 0.11], ["Ga", 0.0, 0.0, 0.11], ["Ga", 0.1667, 0.3333, 0.11], ["Ga", 0.3333, 0.6667, 0.11], ["Ga", 0.3333, 0.1667, 0.11], ["Ga", 0.5, 0.5, 0.11], ["Ga", 0.6667, 0.8333, 0.11], ["Ga", 0.5, 0.0, 0.11], ["Ga", 0.6667, 0.3333, 0.11], ["Ga", 0.8333, 0.6667, 0.11], ["Ga", 0.8333, 0.1667, 0.11], ["N", 0.1667, 0.6667, 0.1235], ["N", 0.3333, 1.0, 0.1235], ["N", 0.1667, 0.1667, 0.1235], ["N", 0.3333, 0.5, 0.1235], ["N", 0.5, 0.8333, 0.1235], ["N", 0.5, 0.3333, 0.1235], ["N", 0.6667, 0.6667, 0.1235], ["N", 0.8333, 1.0, 0.1235], ["N", 0.6667, 0.1667, 0.1235], ["N", 0.8333, 0.5, 0.1235], ["N", 0.0, 0.8333, 0.1235], ["N", 1.0, 0.3333, 0.1235], ["Ga", 0.1667, 0.6667, 0.1649], ["Ga", 0.3333, 1.0, 0.1649], ["Ga", 0.1667, 0.1667, 0.1649], ["Ga", 0.3333, 0.5, 0.1649], ["Ga", 0.5, 0.8333, 0.1649], ["Ga", 0.5, 0.3333, 0.1649], ["Ga", 0.6667, 0.6667, 0.1649], ["Ga", 0.8333, 1.0, 0.1649], ["Ga", 0.6667, 0.1667, 0.1649], ["Ga", 0.8333, 0.5, 0.1649], ["Ga", 0.0, 0.8333, 0.1649], ["Ga", 1.0, 0.3333, 0.1649], ["N", 0.0, 0.5, 0.1785], ["N", 0.1667, 0.8333, 0.1785], ["N", 0.0, 0.0, 0.1785], ["N", 0.1667, 0.3333, 0.1785], ["N", 0.3333, 0.6667, 0.1785], ["N", 0.3333, 0.1667, 0.1785], ["N", 0.5, 0.5, 0.1785], ["N", 0.6667, 0.8333, 0.1785], ["N", 0.5, 0.0, 0.1785], ["N", 0.6667, 0.3333, 0.1785], ["N", 0.8333, 0.6667, 0.1785], ["N", 0.8333, 0.1667, 0.1785], ["Ga", 0.0, 0.5, 0.2199], ["Ga", 0.1667, 0.8333, 0.2199], ["Ga", 0.0, 0.0, 0.2199], ["Ga", 0.1667, 0.3333, 0.2199], ["Ga", 0.3333, 0.6667, 0.2199], ["Ga", 0.3333, 0.1667, 0.2199], ["Ga", 0.5, 0.5, 0.2199], ["Ga", 0.6667, 0.8333, 0.2199], ["Ga", 0.5, 0.0, 0.2199], ["Ga", 0.6667, 0.3333, 0.2199], ["Ga", 0.8333, 0.6667, 0.2199], ["Ga", 0.8333, 0.1667, 0.2199], ["N", 0.1667, 0.6667, 0.2335], ["N", 0.3333, 1.0, 0.2335], ["N", 0.1667, 0.1667, 0.2335], ["N", 0.3333, 0.5, 0.2335], ["N", 0.5, 0.8333, 0.2335], ["N", 0.5, 0.3333, 0.2335], ["N", 0.6667, 0.6667, 0.2335], ["N", 0.8333, 1.0, 0.2335], ["N", 0.6667, 0.1667, 0.2335], ["N", 0.8333, 0.5, 0.2335], ["N", 0.0, 0.8333, 0.2335], ["N", 1.0, 0.3333, 0.2335], ["H", 0.3333, 1.0, 0.2551], ["H", 0.1667, 0.1667, 0.2551], ["H", 0.3333, 0.5, 0.2551], ["H", 0.5, 0.8333, 0.2551], ["H", 0.6667, 0.6667, 0.2551], ["H", 0.6667, 0.1667, 0.2551], ["H", 0.8333, 0.5, 0.2551], ["H", 0.0, 0.8333, 0.2551], ["H", 1.0, 0.3333, 0.2551], ["O", 0.7005, 0.9787, 0.8753], ["Ga", 0.9316, 0.634, 0.7063], ["O", 0.3494, 0.7059, 0.9601], ["O", 0.367, 0.9429, 0.9005], ["O", 0.3567, 0.7004, 0.732], ["O", 0.0094, 0.9932, 0.9632], ["Ga", 0.7211, 0.138, 0.8542], ["Ga", 0.8392, 0.9793, 0.9467], ["Ga", 0.248, 0.7673, 0.7158], ["O", 0.0081, 0.4103, 0.9102], ["Ga", 0.4783, 0.843, 0.6582], ["Ga", 0.3316, 0.0863, 0.8969], ["Ga", 0.6657, 0.3518, 0.8947], ["O", 0.0257, 0.4857, 0.6292], ["O", 0.609, 0.7844, 0.7493], ["Ga", 0.01, 0.3323, 0.65], ["Ga", 0.5294, 0.1835, 0.7153], ["Ga", 0.3511, 0.8572, 0.9385], ["O", 0.3337, 0.9216, 0.7947], ["Ga", 0.2756, 0.997, 0.7652], ["Ga", 0.1239, 0.1298, 0.8568], ["Ga", 0.015, 0.8465, 0.6512], ["Ga", 0.0563, 0.4458, 0.7062], ["O", 0.7363, 0.3215, 0.7635], ["O", 0.9939, 0.8032, 0.6893], ["O", 0.5789, 0.9189, 0.6938], ["Ga", 0.4231, 0.3849, 0.8605], ["O", 0.4677, 0.5024, 0.6302], ["O", 0.2897, 0.4972, 0.9155], ["O", 0.066, 0.717, 0.9154], ["O", 0.8717, 0.6932, 0.9589], ["O", 0.0853, 0.9166, 0.778], ["O", 0.8285, 0.2229, 0.8227], ["O", 0.1502, 0.5452, 0.8542], ["Nb", 0.1571, 0.4425, 0.8833], ["O", 0.1361, 0.7994, 0.6324], ["O", 0.5968, 0.2421, 0.81], ["Ga", 0.917, 0.8262, 0.7569], ["O", 0.7437, 0.5155, 0.6919], ["Ga", 0.0302, 0.0345, 0.7952], ["O", 0.0563, 0.1857, 0.7738], ["O", 0.5281, 0.3432, 0.7329], ["O", 0.9334, 0.1114, 0.9179], ["O", 0.9761, 0.5639, 0.6731], ["Ga", 0.3096, 0.5781, 0.8312], ["Ga", 0.1307, 0.3818, 0.774], ["O", 0.4709, 0.533, 0.9637], ["Ga", 0.5273, 0.7498, 0.7118], ["Ga", 0.9736, 0.2857, 0.9413], ["O", 0.66, 0.1903, 0.69], ["Nb", 0.4634, 0.8965, 0.8134], ["O", 0.8137, 0.4999, 0.8165], ["Ga", 0.5467, 0.1711, 0.6551], ["O", 0.5097, 0.5635, 0.721], ["O", 0.0907, 0.2645, 0.8716], ["Nb", 0.453, 0.6306, 0.9333], ["O", 0.5922, 0.6209, 0.9124], ["O", 0.2242, 0.412, 0.8093], ["O", 0.4737, 0.0801, 0.7478], ["O", 0.1352, 0.2919, 0.9592], ["O", 0.8571, 0.019, 0.6835], ["Ga", 0.3585, 0.3607, 0.7264], ["Ga", 0.1677, 0.1504, 0.9467], ["O", 0.6023, 0.4212, 0.8661], ["O", 0.3068, 0.1947, 0.8699], ["O", 0.7489, 0.2657, 0.8802], ["O", 0.0968, 0.3555, 0.7339], ["O", 0.3383, 0.4413, 0.762], ["Ga", 0.7603, 0.6567, 0.926], ["O", 0.8352, 0.1421, 0.9631], ["O", 0.1699, 0.037, 0.9179], ["O", 0.9456, 0.9413, 0.6294], ["Ga", 0.3101, 0.3051, 0.7988], ["Ga", 0.6552, 0.5312, 0.723], ["O", 0.8668, 0.8481, 0.9164], ["O", 0.5264, 0.0197, 0.847], ["O", 0.8446, 0.6613, 0.6345], ["Ga", 0.8592, 0.9747, 0.8884], ["O", 0.9683, 0.962, 0.7298], ["Ga", 0.7614, 0.0985, 0.6987], ["O", 0.1958, 0.861, 0.9601], ["Ga", 0.8257, 0.9915, 0.647], ["Ga", 0.7299, 0.9586, 0.7643], ["O", 0.1795, 0.5018, 0.6747], ["Ga", 0.1152, 0.9816, 0.7072], ["Ga", 0.0199, 0.154, 0.7344], ["O", 0.177, 0.3457, 0.6334], ["O", 0.2139, 0.9083, 0.729], ["Ga", 0.428, 0.6421, 0.7625], ["O", 0.2928, 0.7902, 0.6779], ["O", 0.3446, 0.3657, 0.682], ["O", 0.4734, 0.6725, 0.6749], ["O", 0.3884, 0.1915, 0.6322], ["O", 0.8181, 0.0975, 0.7373], ["O", 0.4219, 0.1557, 0.684], ["O", 0.7865, 0.5082, 0.9147], ["Ga", 0.4913, 0.8876, 0.8791], ["O", 0.1373, 0.0363, 0.6694], ["O", 0.3351, 0.1874, 0.9639], ["Ga", 0.962, 0.5413, 0.9279], ["O", 0.4654, 0.7971, 0.9139], ["O", 0.9618, 0.9723, 0.8593], ["O", 0.3986, 0.6953, 0.7978], ["O", 0.6767, 0.8326, 0.96], ["O", 0.6233, 0.9751, 0.7923], ["O", 0.6491, 0.8656, 0.6333], ["Ga", 0.6319, 0.4019, 0.828], ["Ga", 0.8057, 0.5038, 0.6551], ["O", 0.0168, 0.4498, 0.7841], ["O", 0.9786, 0.4533, 0.9605], ["Nb", 0.8366, 0.3619, 0.7979], ["O", 0.354, 0.1917, 0.7765], ["O", 0.8299, 0.653, 0.74], ["O", 0.4136, 0.7652, 0.8473], ["O", 0.0707, 0.6066, 0.7234], ["O", 0.351, 0.4969, 0.8631], ["O", 0.8461, 0.9056, 0.7836], ["O", 0.4944, 0.2323, 0.9126], ["O", 0.4687, 0.4091, 0.821], ["O", 0.3289, 0.6757, 0.6325], ["O", 0.9321, 0.2896, 0.686], ["Nb", 0.3486, 0.5041, 0.6571], ["Ga", 0.1541, 0.6529, 0.6527], ["O", 0.6559, 0.3358, 0.9631], ["Ga", 0.2998, 0.194, 0.6647], ["O", 0.8732, 0.1686, 0.631], ["Ga", 0.5439, 0.2322, 0.7726], ["Ga", 0.4996, 0.1924, 0.9501], ["O", 0.5054, 0.0056, 0.6363], ["O", 0.4837, 0.0195, 0.9597], ["Ga", 0.0485, 0.8487, 0.9361], ["O", 0.6843, 0.3379, 0.6359], ["O", 0.2035, 0.181, 0.7225], ["O", 0.1702, 0.1425, 0.8196]]}, "definitions": "The barrier for holes is the channel's valence edge less the insulator's, and that for electrons is the insulator's conduction edge less the channel's. By our own rule, the glass's valence edge passes over one filled level for every 20 anions, which in oxides usually puts it 0.2 to 0.7 eV under the highest, and with nitrogen can put it further. Its conduction edge passes over up to as many empty levels that are spread over fewer than ten atoms.", "run_times": ["r²SCAN and HSE06 on the channel's crystal (4 atoms): 11 s on 16 vCPUs (Intel Xeon).", "melt, quench and vibrations of the glass with PET-MAD, 6 runs (120 atoms): 2,551 to 3,313 s each on 4 vCPUs (AMD EPYC).", "r²SCAN relaxation of the glass in the DFT code, 6 runs (120 atoms): 232 to 789 s each on 16 vCPUs (AMD EPYC, Intel Xeon).", "levels of the glass in the DFT code, once with HSE06 and twice with dielectric-dependent PBE0, 6 runs (120 atoms): 422 to 808 s each on 16 vCPUs (AMD EPYC, Intel Xeon).", "melt and quench of the insulator on the channel with PET-MAD, 10 runs (302 atoms): 739 to 1,854 s each on 16 vCPUs (AMD EPYC, Intel Xeon).", "r²SCAN relaxation of the stack in the DFT code, 10 runs (392 atoms): 300 to 1,055 s each on 16 vCPUs (AMD EPYC, Intel Xeon)."]}